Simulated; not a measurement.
{"series": "Rh(EtCp)* → Rh(cyclo[C(CHCH3)CHCHCHCH])* + H* (EtCp is ethylcyclopentadienyl, C7H9), on the clean faces of conductors", "what_changes": "the face", "about": "These values are gathered from the members' own records, and the series may have further members that aren't given here. A pair of members is compared in the methods that have both. The methods disagree on it if two put it in opposite orders, each by more than any stated margin, and it's otherwise too close to tell if one is within that margin. Signs are counted likewise. A percentage is null where the mean size is within the margin. Agreement between methods doesn't show that they're right.", "quantities": [{"quantity": "the reaction's energy, in eV", "methods_and_checks": ["Plane-wave PAW DFT. rev-vdW-DF2 made the structures and vibrations, from starts that learned potentials proposed, and r²SCAN+rVV10, optB88-vdW and RPBE are single points on those structures. optB88-vdW is close kin to rev-vdW-DF2, so their agreement shows little, and RPBE has no dispersion, so it binds large fragments too weakly. A star marks what is adsorbed. Each fragment is alone in its cell on a clean face, where a film that grows is crowded and rough. Energies are electronic, with no zero-point energy unless they say so. Against 9 binding energies of H, O and small molecules on Ru, Rh and Ir, derived from measurements, the mean absolute error was 0.33 eV (29% of the mean size) in rev-vdW-DF2, 0.49 (43%) in r²SCAN+rVV10, 0.33 (29%) in optB88-vdW and 0.29 (25%) in RPBE. In rev-vdW-DF2, all of them were too strong. RPBE's error is mostly that of NH₃ and two alkanes, which it binds too weakly or not at all. In rev-vdW-DF2, 7 differences between them of over 0.2 eV (0.61 on average) were 25% off, and 100% had the right sign. So rev-vdW-DF2 missed our pass mark (0.2 eV and 25%, with differences under 50% off and 85% right in sign). Trends between faces are barely tested. No measured case had a halogen, a precursor or a large ligand, or was on Mo or a compound. In all 26 whole reactions that were checked against tabulated enthalpies (of metal halides, carbonyls and RuO₄), all four methods put the way from the gaseous precursor to the film too far uphill, by a mean 1.6 to 1.9 eV a molecule (47% to 57% of the mean size). Their spread doesn't show this error, and how it's shared among the steps is unknown."], "members": [{"member": "Rh(100)", "note": "Rh(cyclo[C(CHCH3)CHCHCHCH])* has a ring that lies on the slab, and holds its Rh by only one carbon, so it's well on the way to splitting.", "rev-vdW-DF2": -0.61, "r²SCAN+rVV10": -0.8, "optB88-vdW": -0.47, "RPBE": 0.17}, {"member": "Rh(111)", "rev-vdW-DF2": -0.28, "r²SCAN+rVV10": -0.47, "optB88-vdW": -0.08, "RPBE": 0.58}, {"member": "Rh(211)", "note": "Rh(EtCp)* has a ring that lies on the slab, and holds its Rh by only one carbon, so it's well on the way to splitting. Rh(cyclo[C(CHCH3)CHCHCHCH])* has a ring that lies on the slab, and holds its Rh by only one carbon, so it's well on the way to splitting.", "rev-vdW-DF2": -0.35, "r²SCAN+rVV10": -0.44, "optB88-vdW": -0.27, "RPBE": -0.13}], "agreement": {"margin": 0.05, "all methods but RPBE": {"on_each_member's_sign": {"agree": 3, "disagree": 0}, "on_each_pair's_order": {"agree": 2, "disagree": 0, "too_close_to_tell": 1}}, "all methods": {"on_each_member's_sign": {"agree": 1, "disagree": 2}, "on_each_pair's_order": {"agree": 1, "disagree": 1, "too_close_to_tell": 1}}, "r²SCAN+rVV10 against rev-vdW-DF2": {"on_each_member's_sign": {"agree": 3, "disagree": 0}, "on_each_pair's_order": {"agree": 2, "disagree": 0, "too_close_to_tell": 1}, "mean_difference": -0.157, "mean_absolute_difference_as_percent_of_the_mean_size": 37.9, "mean_absolute_difference_in_changes_between_members_as_percent_of_their_mean_size": 30.3}, "optB88-vdW against rev-vdW-DF2": {"on_each_member's_sign": {"agree": 3, "disagree": 0}, "on_each_pair's_order": {"agree": 3, "disagree": 0}, "mean_difference": 0.14, "mean_absolute_difference_as_percent_of_the_mean_size": 33.9, "mean_absolute_difference_in_changes_between_members_as_percent_of_their_mean_size": 36.4}, "RPBE against rev-vdW-DF2": {"on_each_member's_sign": {"agree": 1, "disagree": 2}, "on_each_pair's_order": {"agree": 2, "disagree": 1}, "mean_difference": 0.62, "mean_absolute_difference_as_percent_of_the_mean_size": 150.0, "mean_absolute_difference_in_changes_between_members_as_percent_of_their_mean_size": 193.9}}}, {"quantity": "the barrier, as the rise from the reactants to the highest of them, the top and the products, in eV", "methods_and_checks": ["Plane-wave PAW DFT. rev-vdW-DF2 made the structures and vibrations, from starts that learned potentials proposed, and r²SCAN+rVV10, optB88-vdW and RPBE are single points on those structures. optB88-vdW is close kin to rev-vdW-DF2, so their agreement shows little, and RPBE has no dispersion, so it binds large fragments too weakly. A star marks what is adsorbed. Each fragment is alone in its cell on a clean face, where a film that grows is crowded and rough. Energies are electronic, with no zero-point energy unless they say so. Against 15 barriers of small molecules on Ru, Rh, Ir and NiAl, derived from measurements (three are those of functionals that match molecular beams, one of them RPBE), the mean absolute error was 0.41 eV (46% of the mean size) in rev-vdW-DF2, 0.50 (55%) in r²SCAN+rVV10, 0.35 (39%) in optB88-vdW and 0.16 (18%) in RPBE. On average rev-vdW-DF2 put the 7 from the gas 0.56 eV (77%) too low, the 5 splittings on the surface 0.29 eV (31%) too low and the 3 recombinations 0.28 eV (22%) too high. In rev-vdW-DF2, 29 differences between them of over 0.2 eV (0.87 on average) were 58% off, and 86% had the right sign. So rev-vdW-DF2 missed our pass mark (0.2 eV and 25%, with differences under 50% off and 85% right in sign). RPBE met it. Trends between faces are barely tested. No measured case had a halogen, a precursor or a large ligand, or was on Mo or a silicide. In all 26 whole reactions that were checked against tabulated enthalpies (of metal halides, carbonyls and RuO₄), all four methods put the way from the gaseous precursor to the film too far uphill, by a mean 1.6 to 1.9 eV a molecule (47% to 57% of the mean size). Their spread doesn't show this error, and how it's shared among the steps is unknown."], "members": [{"member": "Rh(100)", "note": "Rh(cyclo[C(CHCH3)CHCHCHCH])* has a ring that lies on the slab, and holds its Rh by only one carbon, so it's well on the way to splitting.", "rev-vdW-DF2": 0.84, "r²SCAN+rVV10": 0.86, "optB88-vdW": 0.88, "RPBE": 1.08}, {"member": "Rh(111)", "rev-vdW-DF2": 0.82, "r²SCAN+rVV10": 0.79, "optB88-vdW": 0.92, "RPBE": 1.18}, {"member": "Rh(211)", "note": "Rh(EtCp)* has a ring that lies on the slab, and holds its Rh by only one carbon, so it's well on the way to splitting. Rh(cyclo[C(CHCH3)CHCHCHCH])* has a ring that lies on the slab, and holds its Rh by only one carbon, so it's well on the way to splitting.", "rev-vdW-DF2": 0.57, "r²SCAN+rVV10": 0.57, "optB88-vdW": 0.65, "RPBE": 0.58}], "agreement": {"margin": 0.05, "all methods but RPBE": {"on_each_member's_sign": {"agree": 3, "disagree": 0}, "on_each_pair's_order": {"agree": 2, "disagree": 0, "too_close_to_tell": 1}}, "all methods": {"on_each_member's_sign": {"agree": 3, "disagree": 0}, "on_each_pair's_order": {"agree": 2, "disagree": 1}}, "r²SCAN+rVV10 against rev-vdW-DF2": {"on_each_member's_sign": {"agree": 3, "disagree": 0}, "on_each_pair's_order": {"agree": 2, "disagree": 0, "too_close_to_tell": 1}, "mean_difference": -0.00333, "mean_absolute_difference_as_percent_of_the_mean_size": 2.2, "mean_absolute_difference_in_changes_between_members_as_percent_of_their_mean_size": 18.5}, "optB88-vdW against rev-vdW-DF2": {"on_each_member's_sign": {"agree": 3, "disagree": 0}, "on_each_pair's_order": {"agree": 2, "disagree": 0, "too_close_to_tell": 1}, "mean_difference": 0.0733, "mean_absolute_difference_as_percent_of_the_mean_size": 9.9, "mean_absolute_difference_in_changes_between_members_as_percent_of_their_mean_size": 22.2}, "RPBE against rev-vdW-DF2": {"on_each_member's_sign": {"agree": 3, "disagree": 0}, "on_each_pair's_order": {"agree": 2, "disagree": 0, "too_close_to_tell": 1}, "mean_difference": 0.203, "mean_absolute_difference_as_percent_of_the_mean_size": 27.4, "mean_absolute_difference_in_changes_between_members_as_percent_of_their_mean_size": 129.6}}}]}